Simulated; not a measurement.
{"material": "amorphous SiO₂/largely crystalline HfO₂ with an oxide layer of 50% Gd and 50% Sm", "family": "dipole layers between amorphous silica and largely crystalline hafnia", "design": {"dopant": "Sm", "codopant": "Gd", "share": 50}, "added_cations_1e14_per_cm2": {"Gd": 3.63, "Sm": 3.63}, "method": "Learned potentials made this structure. NEP89 quenched the two films, and PET-MAD relaxed them, and then, with every mass set to 25 u, melted the middle of the stack at 5000 K, held it at 3200 K for 4.5 ps, cooled it to 1400 K in 9 ps and then to 100 K, and relaxed it. r²SCAN in VASP at 420 eV (PAW, Γ point, dipole correction) then relaxed it for up to 12 steps, towards 0.12 eV/Å. Atoms tagged 0 stayed where the potentials put them, and those tagged 2 moved as one body. A threshold shift is the vacuum step of a blank, which is the same stack with a layer of HfO₂, less this stack's. The learned potential is poor for open 4f shells, so it melted Y in place of Gd, and only the DFT relaxation tells the two apart. There Gd is trivalent, with its 4f electrons held in the core, so their levels are left out of the gap. The learned potential is poor for open 4f shells, so it melted Y in place of Sm, and only the DFT relaxation tells the two apart. There Sm is trivalent, with its 4f electrons held in the core, so their levels are left out of the gap. Our DFT code has no PAW file of Eu, Gd or Yb with 4f in the core, so VASP calculated these cells. The undoped ones are our DFT code's.", "check_against_measurements": "This method missed its check: for six elements, differences between mean shifts were 0.32 V off, where 0.25 was allowed and predicting no change gives 0.44. That supports a large change's direction, and not its size. The other quantities are unchecked. Measured with Gd alone, in other stacks: about −0.35 V from a cap of unknown dose, though +0.11 V without the gate's silicon overlayer (Caraveo-Frescas et al., Applied Physics Letters, 2012). No measured shift was compared for Sm.", "limits": "There is no silicon channel, gate metal or fixed charge, and the layer was put at the interface by hand. The potentials have no explicit long-range electrostatics. PET-MAD's energies favour large dipoles more than r²SCAN's do, so it probably exaggerates differences between layers. The slab's free faces can set its gap. The melt's height is fixed by an assumed volume for each oxide, which the added thickness mostly repeats.", "note": "This is one small glass. Its step scatters from glass to glass by 0.6 to 1.2 V, depending on the layer, so only the mean of many is a prediction. A state's shares are of its weight inside VASP's PAW spheres, and another division would give other shares.", "caution": "Some of these results are doubtful; see the notes after them.", "zero_of_the_shifts": "The blank only adds HfO₂ to HfO₂, which should shift nothing, yet its vacuum step lies 0.26 ± 0.05 V from that of the stack with no layer, for an unknown cause. So the zero of these shifts is unsure by about that much, and those from the blank were mostly more negative than the measured ones.", "threshold_shift_of_all_cells_V": {"mean": -0.564, "standard_error": 0.083, "cells": 127, "mean_from_the_stack_with_no_layer": -0.296}, "r2SCAN": {"vacuum_step_hafnia_less_silica_eV": 0.127, "slab_gap_eV": 3.863, "highest_filled_state_shares": {"O": 0.93, "Si": 0.0, "Hf": 0.04, "Gd": 0.01, "Sm": 0.03}, "lowest_empty_state_shares": {"O": 0.5, "Si": 0.31, "Hf": 0.0, "Gd": 0.18, "Sm": 0.01}, "threshold_shift_V": -1.715, "largest_force_left_eV_per_angstrom": 0.14, "dopants": {"Gd": {"effective_coordination_number": 5.06, "oxygen_bond_angstrom": 2.267, "share_of_its_oxygens_on_Si": 0.68, "share_of_its_oxygens_on_Hf": 0.26}, "Sm": {"effective_coordination_number": 4.86, "oxygen_bond_angstrom": 2.29, "share_of_its_oxygens_on_Si": 0.25, "share_of_its_oxygens_on_Hf": 0.75}}, "Si_O_Si_bridges": 43, "oxygens_on_one_Si": 11, "O_O_bonds": 0}, "structure_from_the_learned_potentials": {"cell_angstrom": [10.5, 10.5, 29.0], "elements": "O Si O O Si O O O O O O O Si Si O O Si Si O O Si O O O O O O Si Si O Si Si O Si Si Si O Si O O O Si Si O O O O O Si Si O O Si Si O O O O O O Si O O O O Si O O O O Si O O O O Hf O O Hf O O O O O O O Hf O O O O O O Hf O O O O Hf O O O Hf Hf O O Hf Hf O O O O O O O O Hf O Hf O Hf Hf O Hf O Hf O Hf O Hf Hf O Hf O O Hf O Hf Hf O O Hf O Hf Gd Sm Sm O O O O Gd Sm O Gd Gd O O O O O O Sm O", "tags": "11101010001001110000010010011111101100010101111100010010000101001011001012222211221111222121212211221211112221111112122212222121211121212221121111111111111111111111", "positions_angstrom": [[1.911, 4.929, 9.865], [0.472, 7.913, 10.696], [6.223, 9.865, 14.073], [10.174, 3.996, 5.08], [4.658, 2.322, 11.045], [6.128, 1.006, 5.558], [5.705, 1.605, 10.043], [4.032, 7.667, 8.181], [0.287, 7.834, 7.396], [8.171, 8.088, 7.745], [1.678, 2.475, 8.757], [9.475, 1.37, 5.471], [5.433, 10.312, 6.452], [2.651, 3.709, 9.09], [10.02, 8.909, 9.705], [9.659, 1.278, 11.374], [9.619, 8.668, 8.145], [2.504, 10.096, 6.714], [2.319, 4.42, 5.458], [2.261, 8.677, 5.911], [0.765, 8.012, 5.851], [7.032, 7.08, 9.832], [1.303, 0.606, 6.341], [10.314, 9.224, 5.24], [8.014, 5.47, 11.825], [5.412, 8.695, 6.134], [7.575, 3.194, 5.382], [0.496, 4.964, 10.662], [2.996, 10.332, 11.668], [5.294, 3.272, 12.198], [6.969, 6.684, 11.41], [8.078, 1.525, 11.174], [10.06, 3.987, 9.678], [4.936, 7.294, 6.877], [6.646, 4.341, 12.215], [6.121, 0.667, 15.11], [6.409, 2.52, 7.684], [6.594, 1.3, 8.745], [6.242, 6.45, 7.324], [10.193, 2.201, 13.928], [8.523, 5.543, 8.304], [7.34, 9.557, 12.905], [10.264, 0.127, 6.125], [8.063, 1.288, 9.481], [0.495, 4.538, 12.172], [1.55, 0.263, 11.039], [5.702, 5.673, 11.668], [7.025, 8.089, 12.23], [9.132, 2.937, 5.788], [0.816, 5.0, 5.712], [6.099, 10.469, 7.935], [1.907, 7.832, 9.919], [6.217, 2.586, 6.059], [9.75, 4.507, 8.177], [10.346, 6.449, 10.445], [9.269, 3.171, 7.392], [0.504, 5.069, 7.31], [4.152, 6.164, 6.0], [0.719, 6.55, 5.148], [3.801, 9.346, 10.572], [3.755, 4.588, 6.231], [3.893, 1.164, 11.824], [2.544, 9.824, 8.306], [3.454, 4.271, 7.795], [0.414, 8.358, 12.23], [7.463, 6.754, 8.317], [2.62, 9.925, 13.205], [7.239, 0.307, 11.846], [3.888, 0.28, 6.311], [4.923, 3.544, 5.732], [3.151, 8.605, 9.257], [9.679, 10.195, 7.588], [10.477, 10.444, 15.5], [2.832, 2.288, 21.9], [0.107, 2.28, 22.095], [4.236, 7.529, 22.39], [2.865, 0.531, 23.851], [8.116, 0.532, 23.852], [2.554, 6.248, 16.462], [6.383, 7.191, 16.78], [0.1, 5.776, 22.099], [8.11, 4.031, 23.866], [5.736, 4.192, 16.386], [4.1, 4.037, 20.207], [9.005, 3.792, 15.713], [3.923, 5.743, 18.067], [9.483, 4.027, 22.391], [2.86, 4.028, 23.861], [0.426, 0.525, 23.91], [4.843, 1.532, 14.636], [2.824, 5.774, 21.903], [0.685, 7.236, 16.138], [8.074, 5.774, 21.905], [8.109, 5.859, 19.768], [8.083, 2.29, 21.905], [0.107, 9.275, 22.091], [7.524, 1.37, 15.29], [1.442, 6.035, 18.324], [1.574, 2.279, 23.483], [8.113, 7.527, 23.856], [1.539, 3.872, 19.838], [5.672, 7.534, 23.92], [5.416, 7.332, 18.376], [0.645, 10.452, 17.557], [7.028, 0.106, 19.192], [9.021, 4.127, 20.219], [4.236, 4.031, 22.39], [6.825, 2.282, 23.487], [5.353, 9.279, 22.098], [6.33, 5.379, 19.036], [3.891, 2.296, 18.18], [9.502, 7.435, 20.163], [9.416, 0.389, 20.326], [9.896, 1.606, 17.671], [1.636, 0.626, 19.36], [0.422, 7.528, 23.915], [5.18, 3.924, 18.248], [5.676, 0.531, 23.913], [9.488, 7.525, 22.387], [5.669, 4.031, 23.919], [8.354, 9.262, 19.721], [4.242, 0.532, 22.386], [2.861, 7.527, 23.858], [6.82, 5.78, 23.49], [5.358, 2.283, 22.098], [9.36, 1.852, 15.707], [5.35, 5.782, 22.104], [2.903, 9.357, 19.742], [2.831, 9.278, 21.902], [2.685, 5.517, 19.809], [10.427, 7.307, 18.035], [1.419, 8.703, 18.601], [1.573, 9.275, 23.483], [8.838, 9.587, 13.49], [8.083, 9.278, 21.903], [2.64, 2.277, 19.805], [0.419, 4.026, 23.917], [9.493, 0.527, 22.385], [6.823, 9.279, 23.485], [4.107, 0.594, 20.241], [4.494, 9.223, 18.502], [1.569, 5.775, 23.487], [3.665, 7.441, 20.22], [5.312, 0.679, 18.435], [0.279, 1.106, 9.504], [7.583, 5.502, 16.027], [3.604, 9.807, 15.305], [7.716, 3.029, 11.703], [5.544, 0.05, 16.509], [2.388, 0.154, 16.723], [3.77, 3.251, 10.136], [0.289, 0.323, 13.082], [10.099, 7.96, 14.338], [2.992, 4.814, 15.254], [4.724, 3.697, 14.552], [9.321, 4.282, 13.496], [9.445, 9.123, 17.973], [6.802, 4.403, 13.85], [3.546, 7.782, 15.936], [8.938, 6.3, 14.458], [6.49, 2.47, 18.596], [8.879, 6.032, 17.898], [8.507, 2.137, 19.452], [6.923, 7.761, 19.658]]}, "structure_after_r2SCAN": {"cell_angstrom": [10.5, 10.5, 29.0], "elements": "O Si O O Si O O O O O O O Si Si O O Si Si O O Si O O O O O O Si Si O Si Si O Si Si Si O Si O O O Si Si O O O O O Si Si O O Si Si O O O O O O Si O O O O Si O O O O Si O O O O Hf O O Hf O O O O O O O Hf O O O O O O Hf O O O O Hf O O O Hf Hf O O Hf Hf O O O O O O O O Hf O Hf O Hf Hf O Hf O Hf O Hf O Hf Hf O Hf O O Hf O Hf Hf O O Hf O Hf Gd Sm Sm O O O O Gd Sm O Gd Gd O O O O O O Sm O", "tags": "11101010001001110000010010011111101100010101111100010010000101001011001012222211221111222121212211221211112221111112122212222121211121212221121111111111111111111111", "positions_angstrom": [[1.936, 4.895, 9.86], [0.517, 7.816, 10.64], [6.389, 9.548, 14.004], [10.174, 3.996, 5.08], [4.672, 2.264, 11.025], [6.128, 1.006, 5.558], [5.685, 1.521, 10.025], [4.032, 7.667, 8.181], [0.287, 7.834, 7.396], [8.171, 8.088, 7.745], [1.767, 2.433, 8.759], [9.475, 1.37, 5.471], [5.433, 10.312, 6.452], [2.7, 3.69, 9.102], [10.04, 8.852, 9.704], [9.736, 1.101, 11.35], [9.619, 8.668, 8.145], [2.504, 10.096, 6.714], [2.319, 4.42, 5.458], [2.261, 8.677, 5.911], [0.765, 8.012, 5.851], [6.997, 6.975, 9.823], [1.303, 0.606, 6.341], [10.314, 9.224, 5.24], [8.089, 5.263, 11.722], [5.412, 8.695, 6.134], [7.575, 3.194, 5.382], [0.516, 4.897, 10.644], [3.108, 10.215, 11.615], [5.401, 3.119, 12.174], [7.03, 6.485, 11.375], [8.153, 1.334, 11.152], [10.087, 3.931, 9.653], [4.936, 7.294, 6.877], [6.765, 4.166, 12.211], [6.379, 0.343, 15.062], [6.409, 2.52, 7.684], [6.594, 1.3, 8.745], [6.242, 6.45, 7.324], [10.504, 1.893, 13.945], [8.523, 5.543, 8.304], [7.491, 9.322, 12.817], [10.264, 0.127, 6.125], [8.068, 1.22, 9.458], [0.566, 4.456, 12.147], [1.65, 0.085, 10.97], [5.777, 5.498, 11.722], [7.137, 7.872, 12.181], [9.132, 2.937, 5.788], [0.816, 5.0, 5.712], [6.099, 10.469, 7.935], [1.936, 7.784, 9.85], [6.217, 2.586, 6.059], [9.75, 4.507, 8.177], [10.362, 6.371, 10.365], [9.269, 3.171, 7.392], [0.504, 5.069, 7.31], [4.152, 6.164, 6.0], [0.719, 6.55, 5.148], [3.917, 9.281, 10.501], [3.755, 4.588, 6.231], [3.863, 1.13, 11.794], [2.544, 9.824, 8.306], [3.454, 4.271, 7.795], [0.547, 8.168, 12.184], [7.463, 6.754, 8.317], [2.81, 9.671, 13.102], [7.321, 0.086, 11.774], [3.888, 0.28, 6.311], [4.923, 3.544, 5.732], [3.167, 8.587, 9.23], [9.679, 10.195, 7.588], [10.667, 9.97, 15.422], [3.252, 1.694, 21.792], [0.527, 1.685, 21.987], [4.656, 6.935, 22.282], [3.285, -0.064, 23.743], [8.536, -0.063, 23.744], [2.8, 5.731, 16.441], [6.614, 6.891, 16.814], [0.52, 5.182, 21.991], [8.53, 3.436, 23.758], [5.891, 3.71, 16.305], [4.491, 3.467, 20.112], [9.23, 3.351, 15.732], [4.247, 5.205, 18.009], [9.903, 3.432, 22.283], [3.28, 3.434, 23.753], [0.846, -0.07, 23.802], [5.109, 1.196, 14.585], [3.244, 5.179, 21.795], [0.983, 6.748, 16.143], [8.494, 5.18, 21.797], [8.469, 5.297, 19.689], [8.503, 1.696, 21.797], [0.527, 8.68, 21.983], [7.822, 0.977, 15.178], [1.766, 5.522, 18.336], [1.994, 1.684, 23.375], [8.533, 6.933, 23.748], [1.941, 3.29, 19.736], [6.092, 6.94, 23.812], [5.727, 6.786, 18.45], [0.945, 9.914, 17.491], [7.348, -0.486, 19.147], [9.43, 3.598, 20.142], [4.656, 3.436, 22.282], [7.245, 1.688, 23.379], [5.773, 8.684, 21.99], [6.744, 4.788, 18.832], [4.232, 1.712, 18.106], [9.87, 6.875, 20.09], [9.81, -0.236, 20.221], [10.286, 1.106, 17.58], [2.012, 0.065, 19.251], [0.842, 6.933, 23.807], [5.492, 3.354, 18.171], [6.096, -0.064, 23.805], [9.908, 6.931, 22.279], [6.089, 3.436, 23.811], [8.685, 8.687, 19.651], [4.662, -0.062, 22.278], [3.281, 6.933, 23.75], [7.24, 5.185, 23.382], [5.778, 1.689, 21.99], [9.658, 1.446, 15.678], [5.77, 5.188, 21.996], [3.252, 8.799, 19.656], [3.251, 8.683, 21.794], [3.05, 4.939, 19.734], [10.766, 6.78, 18.028], [1.757, 8.168, 18.548], [1.993, 8.68, 23.375], [8.986, 9.334, 13.369], [8.503, 8.683, 21.795], [3.016, 1.692, 19.723], [0.839, 3.432, 23.809], [9.913, -0.068, 22.277], [7.243, 8.685, 23.377], [4.472, 0.012, 20.154], [4.794, 8.667, 18.383], [1.989, 5.18, 23.379], [4.083, 6.876, 20.124], [5.658, 0.126, 18.369], [0.373, 1.024, 9.478], [7.748, 5.104, 16.066], [3.95, 9.228, 15.145], [7.804, 2.818, 11.714], [5.857, -0.352, 16.438], [2.63, -0.452, 16.579], [3.847, 3.272, 10.137], [0.44, 0.002, 13.02], [10.31, 7.66, 14.385], [3.003, 4.236, 15.283], [4.814, 3.329, 14.488], [9.451, 3.913, 13.504], [9.766, 8.577, 17.898], [6.967, 4.156, 13.833], [3.804, 7.132, 15.646], [9.129, 5.932, 14.452], [6.807, 1.892, 18.428], [9.228, 5.533, 17.856], [8.86, 1.589, 19.361], [7.274, 7.148, 19.682]]}, "notes_on_the_results": {"known_limit": "Where our DFT code holds a lanthanide's 4f shell in the core, it uses pslibrary's PAW files with an added f projector. That projector was set by agreement with VASP, so a repeat in VASP isn't wholly independent. "}, "run_times": ["melt and quench of 2 cells with the learned potential PET-MAD, 64 runs (164 atoms): 3,923 to 6,856 s each on 4 vCPUs (AMD EPYC).", "r²SCAN relaxation in VASP, 127 runs (164 atoms): 1,276 to 7,498 s each on 16 vCPUs (AMD EPYC, Intel Xeon).", "HSE06 single point in VASP, 4 runs (164 atoms): 1,474 to 2,266 s each on 16 vCPUs (AMD EPYC)."]}